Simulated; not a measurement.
{"formula": "BaFeO4", "space_group": "Pnma", "property": "band gap and magnetic moments under pressure", "method": {"name": "r²SCAN+U (U = 2.5 eV on Fe), from cells of slightly less and more volume with the shape and atoms relaxed, at 0 K", "program": "dft", "known_error": "In our tests of r²SCAN on nine mostly stiff crystals without moments, the gap's dE/d ln V was on average 1.0 eV from the measured one and its dE/dP 7 meV per GPa, though a soft crystal's error per GPa can be many times that, and those tests say nothing of a magnet's slopes."}, "notes": ["The remaining notes are on the crystal's structure and ground state.", "In our tests on oxides, the gap in r²SCAN with a U missed measured ones by 0.5 eV on average, and was about as often too wide as too narrow.", "r²SCAN+U can choose the wrong magnetic order, or give one to a crystal that really has none."], "caution": "Some of these results are doubtful; see the notes after them.", "structure": {"cell": {"a": 9.108, "b": 5.465, "c": 7.318}, "sites": [["Ba", "4c", 0.1822, 0.25, 0.1566], ["Fe", "4c", 0.0626, 0.25, 0.6929], ["O", "4c", 0.1933, 0.25, 0.54], ["O", "4c", 0.3971, 0.25, 0.89], ["O", "8d", 0.0843, 0.0079, 0.8244]], "relaxed_in": "r²SCAN+U (U = 2.5 eV on Fe)", "starting_structure": "a calculated one from the Materials Project"}, "values": {"gap_slope_with_pressure_meV_per_GPa": -13.3, "gap_slope_with_log_volume_eV": 0.74, "least_direct_gap_slope_with_log_volume_eV": 0.63, "log_moment_slope_with_log_volume": 0.1, "hydrostatic_bulk_modulus_GPa": 55.5}, "ground_state": {"method": "r²SCAN+U", "program": "dft", "energy_above_hull_meV_per_atom": 122, "band_gap_eV": 1.92, "magnetic_order": "antiferromagnetic"}, "notes_on_the_results": {"notes": ["With 2% less and more volume (steps of 0.02 in ln V), and the shape and atoms relaxed, in the same magnetic order, the pressure changes by +1.16 and −1.05 GPa, which is a bulk modulus of 55.5 GPa. Each 1% of volume changes a by 0.22%, b by 0.44% and c by 0.34%.", "The r²SCAN+U gap changes by −15 meV when squeezed and by +15 meV when stretched, so dE/d ln V is 0.74 eV and dE/dP is −13.3 meV per GPa.", "The least direct gap changes by −13 meV when squeezed and by +13 meV when stretched, so its dE/d ln V is 0.63 eV and its dE/dP is −11.4 meV per GPa.", "The integral of the spin density's size, which is 0.39 μB per atom, changes by −0.19% when squeezed and by +0.19% when stretched, so d ln m/d ln V is 0.10.", "Its elastic constants didn't settle whether the structure is mechanically stable, and these results are for it with its symmetry kept.", "A slope of under 1 eV in the volume is within the method's error, so even its sign is unsure."]}, "run_times": {"this_property": ["r²SCAN+U relaxation in a fixed cell, 8 runs (24 atoms, 120 k-points, spin-polarised): from 36 s (4 steps) to 2.8 min (5 steps) on 16 vCPUs, summing to 13 min.", "r²SCAN+U single point with band energies, 3 runs (24 atoms, 120 k-points, bands at 32 k-points, spin-polarised): 22 to 56 s each on 16 vCPUs, summing to 1.7 min.", "Together these used 3.8 vCPU-hours."]}}